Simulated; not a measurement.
{"formula": "FePd3", "space_group": "Pm-3m", "property": "relaxed structure and ground state", "method": {"name": "r²SCANh", "program": "dft", "in_general": "The crystal is relaxed with density functional theory in a plane-wave PAW code, using r²SCANh, a hybrid of r²SCAN with a tenth of exact exchange, with spin. DFT starts from a learned potential's guess (PET-MAD or PET-OMat) where that lies near the starting structure, and from the starting structure too where the guess goes far. A few collinear magnetic orders are tried wherever a moment survives, and the relaxation keeps the starting symmetry unless such an order lowers it. All this is at 0 K, for perfectly ordered crystals, without zero-point energy, spin–orbit coupling, a Hubbard U or long-range dispersion forces. Here r²SCAN relaxes each crystal first and searches its magnetic orders. r²SCANh then relaxes it again on a coarser k-mesh, and its energy is corrected to the usual mesh by the change that r²SCAN shows between the two. That leaves an error of about 2 meV per atom in an insulator, and up to 20 in a metal. Where both functionals give a crystal no moments and a gap of over 0.15 eV, and r²SCAN shows that the coarser mesh displaces its structure, that is corrected in the same way.", "caveats": ["In a magnetic alloy or element, r²SCANh has several states of the d orbitals, and one of lower symmetry may lie below this one. In our tests in HSE06 one did in four of eight such metals, by 0.04 to 0.21 eV per atom. Opposed spins can themselves lower the symmetry and reach such a state, so the difference between the two orders may be off by as much."]}, "notes": ["In a magnetic alloy or element, r²SCANh has several states of the d orbitals, and one of lower symmetry may lie below this one. In our tests in HSE06 one did in four of eight such metals, by 0.04 to 0.21 eV per atom. Opposed spins can themselves lower the symmetry and reach such a state, so the difference between the two orders may be off by as much.", "r²SCANh began from r²SCAN's result, and ran on a coarser k-mesh. Its energy is corrected to the usual mesh by the change that r²SCAN shows between the two, which in a metal leaves it uncertain by 5 to 20 meV per atom."], "structure": {"cell": {"a": 3.858}, "sites": [["Fe", "1a", 0, 0, 0], ["Pd", "3c", 0, 0.5, 0.5]], "relaxed_in": "r²SCANh", "starting_structure": "a calculated one from the Materials Project", "before_relaxation": {"space_group": "Pm-3m", "cell": {"a": 3.865}, "sites": [["Fe", "1a", 0, 0, 0], ["Pd", "3c", 0, 0.5, 0.5]]}}, "values": {"volume_Å3_per_atom": 14.36, "density_g_per_cm3": 10.85, "formation_energy_eV_per_atom": -0.234, "band_gap_eV": 0.0, "magnetic_order": "ferromagnetic", "net_spin_moment_μB_per_formula_unit": 4.63, "largest_atomic_spin_moment_μB": 3.75}, "notes_on_the_results": {"notes": ["Relaxed FePd₃: space group Pm-3m, 4 atoms in the primitive cell, 14.36 Å³ per atom, 10.85 g/cm³", "Neighbours: Fe has 12 Pd at 2.73 Å [cuboctahedron]. Pd has 4 Fe at 2.73 Å and 8 Pd at 2.73 Å [cuboctahedron]. The shortest Fe–Fe distance is 3.86 Å.", "Formation energy: −0.234 eV per atom, from ferromagnetic bcc Fe (space group Im-3m) and fcc Pd (space group Fm-3m, ferromagnetic in the lowest state that our search found in r²SCANh, unlike the real metal).", "Magnetism: ferromagnetic, with a net moment of 4.63 μB per formula unit (μ₀M = 0.940 T). The moments within atomic spheres, whose radii are about 0.4 of each atom's shortest bond and so grow with it, are Fe 3.75, Pd 0.37 μB. r²SCAN searched the magnetic orders from seven collinear starts, and its best with opposed spins was then relaxed in r²SCANh too. In r²SCANh that lies 137 meV per Fe above parallel spins, give or take 80 on these k-meshes. In r²SCAN itself, the best order with opposed spins lies 87 meV per Fe above parallel spins.", "r²SCAN had relaxed the crystal to 14.38 Å³ per atom.", "Band gap (r²SCANh): none, so it is a metal."]}, "run_times": {"this_calculation": ["r²SCAN single point, 15 runs: from 3 s (4 atoms, 256 k-points, spin-polarised) to 41 s (16 atoms, 256 k-points, spin-polarised, light settings) on 4 vCPUs, summing to 2.7 min.", "r²SCAN relaxation, 3 runs (spin-polarised, 5 steps): from 14 s (4 atoms, 686 k-points) to 55 s (4 atoms, 3,456 k-points) on 4 vCPUs, summing to 97 s.", "r²SCAN single point (4 atoms, 9×9×9 k-mesh, spin-polarised, light settings): 8 s on 4 vCPUs (Intel Xeon 6975P-C).", "r²SCANh single point, 4 runs (spin-polarised): from 37 s (4 atoms, 432 k-points) to 1.9 min (8 atoms, 216 k-points) on 16 vCPUs, summing to 4.9 min.", "r²SCANh relaxation, 2 runs (spin-polarised, 4 steps): 78 s (4 atoms, 432 k-points) and 4.5 min (8 atoms, 216 k-points) on 16 vCPUs (AMD EPYC).", "Together these used 3.1 vCPU-hours."]}}